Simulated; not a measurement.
{"formula": "RbVTe2", "space_group": "C2/c", "property": "band gap", "method": {"name": "HSE06, without phonons or spin–orbit coupling", "program": "dft", "known_error": "In our tests on 44 magnetic insulators of 3d metals, HSE06 missed the measured gap, mostly an edge of absorption, by 0.7 eV on average, and was usually too wide."}, "notes": ["The least direct gap is taken within one spin.", "Spin–orbit coupling, which is left out, may narrow this gap.", "In our tests on 257 tellurides, it took 0.2 eV off the gap in the median, and up to 0.6.", "HSE06's band edges were sought on its k-mesh, at points where the ground state's bands lie at or near their edges, and where its own levels pointed to a narrower gap. So a place that symmetry doesn't fix is usually taken from those bands, and is only rough.", "HSE06 can open a false gap in a magnetic chalcogenide, pnictide or intermetallic compound of V, Cr, Fe, Co or Ni that is really a metal, or make a real gap far too wide: in one of our tests three times the measured one.", "HSE06 with spin–orbit coupling isn't set up here for magnets.", "Coordinates of k are in the reciprocal axes of the conventional cell.", "The remaining notes are on the crystal's structure and ground state.", "r²SCAN+rVV10 can give a metal moments that are too large, or that the real one lacks, and can choose the wrong order."], "caution": "The crystal's structure or ground state is in some doubt; see the notes after the results.", "values": {"band_gap_eV": 0.66, "gap_type": "indirect", "valence_top_at": "near k = (0.19, 0, −0.43)", "conduction_bottom_at": "Γ", "least_direct_gap_eV": 0.76, "least_direct_gap_at": "zone-boundary point k = (0.5, 0.5, 0)", "band_gap_with_spin_orbit_eV": null}, "structure": {"cell": {"a": 7.854, "b": 12.972, "c": 6.3, "beta": 114.96}, "sites": [["Rb", "4e", 0, 0.1393, 0.25], ["V", "4e", 0, 0.4978, 0.25], ["Te", "8f", 0.2052, 0.3845, 0.1076]], "relaxed_in": "r²SCAN+rVV10", "starting_structure": "a calculated one, made by putting other elements into a structure from the Materials Project or the Crystallography Open Database and relaxing it with the learned potential PET-OMat"}, "ground_state": {"method": "r²SCAN+rVV10", "program": "dft", "energy_above_hull_meV_per_atom": 59, "band_gap_eV": 0.0, "band_gap_with_spin_orbit_eV": 0.0, "magnetic_order": "ferromagnetic"}, "notes_on_the_results": {"notes": ["Both edges belong to the majority spin.", "The structure was relaxed as a metal's, since r²SCAN+rVV10 leaves it no gap.", "The remaining notes are on the crystal's structure and ground state.", "The ground state's bands, in r²SCAN+rVV10, touch or overlap only slightly, and that functional can close a real gap."]}, "run_times": {"this_property": ["HSE06 single point with band energies, 2 runs (8 atoms, 63 k-points, spin-polarised): 62 s (bands at 8 k-points) and 63 s (bands at 11 k-points) on 16 vCPUs (AMD EPYC).", "HSE06 single point with band energies (8 atoms, 63 k-points, bands at 11 k-points, spin-polarised): 45 s on 32 vCPUs (AMD EPYC).", "PBEsol+U single point, 6 runs (8 atoms, 12 k-points, spin-polarised): 8 to 13 s each on 4 vCPUs (AMD EPYC), summing to 68 s.", "PBEsol+U search for the lowest filling of the orbitals (8 atoms, 12 k-points, spin-polarised, light settings): 69 s on 4 vCPUs (AMD EPYC).", "Together these used 66 vCPU-minutes."]}}